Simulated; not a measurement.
{"formula": "K2GeSe3", "space_group": "P-1", "property": "point defect", "of": {"defect": "Ba on K's site", "site": ["K", "2i", 0.1004, 0.2023, 0.1176]}, "method": {"name": "r²SCAN+rVV10 supercell at one k-point, searched from several starting structures in PBEsol, corrected for its size, and set against HSE06's band edges", "program": "VASP 6.6.1, with our DFT code for the band edges and the permittivity, and pydefect 0.10.1 for the correction", "known_error": "Twenty donors' levels were 0.15 eV from measured ones on average, but the seven deeper than 0.1 eV were 0.4 off and the worst 1.4; formation energies were 0.5 eV off for Schottky and Frenkel pairs, nearly all in halides, and a like calculation of neutral oxygen vacancies was 0.8 eV off."}, "notes": ["Charges from +1 to −1 were calculated, in a supercell of 48 atoms whose images lie 11.6 Å apart. There, at one mean-value k-point, away from Γ, VASP relaxed twelve defect structures with PBEsol, and then, with r²SCAN+rVV10, the best at each charge that the defect held. A relaxation stops, often at its first step in the second functional, once it is predicted to gain under 4 meV more in the first or 8 meV in the second, and that gain is counted. One that runs out of steps may have up to 50 meV left. The size correction (after Kumagai and Oba) uses a static permittivity of 6.7 to 8.1 by axis. Of two sites it is on the one that is lowest at a charge of +1, by 0.01 eV in PBEsol. Its other charges were started only there, and on another site its levels may differ.", "The remaining notes are on the crystal's structure and ground state.", "The gap in r²SCAN+rVV10 is typically 20 to 30% too narrow, by our tests."], "caution": "Some of these results are doubtful; see the notes after them.", "structure": {"cell": {"a": 6.811, "b": 7.371, "c": 8.497, "alpha": 74.47, "beta": 72.64, "gamma": 66.77}, "sites": [["K", "2i", 0.1004, 0.2023, 0.1176], ["K", "2i", 0.3563, 0.5368, 0.3146], ["Ge", "2i", 0.3594, 0.0596, 0.6872], ["Se", "2i", 0.1564, 0.3874, 0.716], ["Se", "2i", 0.2761, 0.9552, 0.4705], ["Se", "2i", 0.3708, 0.8132, 0.921]], "relaxed_in": "r²SCAN+rVV10", "starting_structure": "a calculated one from the Materials Project"}, "values": {"host_band_gap_eV": 2.67, "stable_charges": null, "transition_levels": [{"charges": "+1/0", "above_valence_band_eV": null, "below_conduction_band_eV": null}, {"charges": "0/-1", "above_valence_band_eV": null, "below_conduction_band_eV": null}], "formation_energy_with_fermi_level_at_valence_band_top_eV": {"+1": -0.93, "0": null, "-1": 3.22}, "formation_energy_with_fermi_level_in_mid_gap_eV": null, "growth_for_these_energies": {"favours_the_defect": "most", "chemical_potentials_from_elements_at_0_K_eV": {"Ba": -4.46, "K": -2.12}, "in_equilibrium_with": ["solid Ba₂GeSe₄ from the Materials Project", "solid K₄Ge₂Se₅ (structure by analogy)"]}, "unpaired_electrons": {"+1": 0, "0": 1, "-1": 0}}, "ground_state": {"method": "r²SCAN+rVV10", "program": "our DFT code", "energy_above_hull_meV_per_atom": 0, "magnetic_order": "none"}, "notes_on_the_results": {"notes": ["Aligned by the mean electrostatic potential, HSE06's valence-band top lies 0.32 eV below r²SCAN+rVV10's, and its conduction-band bottom 0.32 eV above r²SCAN+rVV10's, whose gap is 2.03 eV with the supercell's settings. Unless it is said below, a deep level stays put while those edges move, so its depth changes by that edge's shift.", "The charges' crossing (+1/−1) lies 2.07 eV above the valence-band top.", "At a charge of +1, it has 7 Se at 3.23 to 3.74 Å and 1 Ge at 3.84 Å, where K had 7 Se at 3.28 to 3.87 Å and 1 Ge at 3.79 Å. At a charge of −1, it has 7 Se at 3.12 to 3.71 Å and 1 Ge at 3.69 Å, where K had 7 Se at 3.28 to 3.87 Å and 1 Ge at 3.79 Å, and one Se atom has moved 0.7 Å away from the defect's site. At a charge of 0 the defect has the localised electron. 27% of its orbital is on one Ge, with 55% in all on four Se nearby. The Ge's 4 bonds to Se, of 2.32 to 2.43 Å, lengthen by between 0.10 and 0.26 Å.", "The following capture's numbers are only for information, and aren't settled, since the energy of one of its two charges isn't. At a charge of 0 the defect can capture a hole from the valence-band top, which frees 1.87 eV. The atoms then move, by 4.6 amu^½ Å in mass-weighted distance, and give 0.76 eV to phonons, so the emission peaks at 1.11 eV. Of that relaxation, 0.19 eV is the correction for the cell's size, mostly for the ions' polarisation beyond it. The motion and its forces are only those within the cell. By the forces that set off that motion, the phonons' mean energy is 20 meV, and so the Huang–Rhys factor is 38. That makes the band 0.29 eV wide at half its height in the cold, and 0.48 eV at 300 K. The two states' parabolas cross 0.40 eV up, which is the classical barrier to capture without light. Any error in HSE06's gap passes into these energies.", "At a charge of 0 the electron is loosely trapped. In our tests such ones came out up to 1.1 eV deeper than in HSE06, so that charge's energy and levels aren't settled. That charge may be the lowest in mid-gap, so the energy there isn't settled.", "These numbers aren't settled, and are only for information. The charges that came out stable are +1, 0 and −1. With the Fermi level at the valence-band top, the formation energy came out at 0.94 eV at a charge of 0. A localised carrier's energy is from an orbital of the distorted cell without it, and moves with its band edge from r²SCAN to HSE06. Counted from the valence-band top, the runs put the level (+1/0) at 1.87 eV and the level (0/−1) at 2.27 eV. In mid-gap the formation energy came out at 0.41 eV.", "With the Fermi level less than 0.93 eV above the valence-band top its energy is below zero, so it would form until it had pushed the Fermi level back.", "Only the nearest neighbours are listed, so longer bonds may be left out. HSE06 often makes so wide a gap too narrow, by a few tenths of an eV or, in the widest, by over 2 eV, so levels may lie further from one edge or both than is given, and one just inside the true gap may be missed. The edges' error also passes into the formation energies of charged states, and of those with a shallow or localised carrier."]}, "run_times": {"this_property": ["Our DFT code, r²SCAN single point, 2 runs (12 atoms): 11 s (36 k-points) and 33 s (120 k-points) on 4 vCPUs (Intel Xeon 6975P-C).", "Our DFT code, r²SCAN single point with band energies, 2 runs (12 atoms): 13 s (60 k-points, bands at 4 k-points) and 25 s (36 k-points, bands at 106 k-points) on 4 vCPUs.", "Our DFT code, r²SCAN single point with band energies, 2 runs (12 atoms, 36 k-points): 9 s (bands at 45 k-points) and 24 s (bands at 53 k-points) on 16 vCPUs (AMD EPYC).", "Our DFT code, HSE06 single point with band energies (12 atoms, 36 k-points, bands at 3 k-points): 1.9 min on 32 vCPUs (AMD EPYC).", "Our DFT code, r²SCAN DFPT Γ-point phonons, permittivity and Born charges with their ground state (12 atoms, 48 k-points, further k-points of its own for the field's response): 46 s on 16 vCPUs (AMD EPYC).", "pydefect, finite-size charge corrections, 18 runs: 2 to 3 s each on 4 vCPUs (AMD EPYC), summing to 41 s.", "Its runs, timed or not, include those on the perfect crystal, and any on an element, but not those behind its hull of competing phases."]}}